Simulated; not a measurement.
{"formula": "CsScGe2Br8", "space_group": "P-3", "property": "Bader charges", "method": {"name": "r²SCAN+rVV10, with Bader's analysis of the density", "program": "our DFT code", "known_error": "In our tests on over 100 crystals, our DFT code's and VASP's mean charges of an element differed by 0.01 e in the median, and by about 0.3 e at most, in perchlorates, where our DFT code's match a calculation with all the electrons."}, "notes": ["Sites are numbered by element in the order of the structure's list, and are given only where an element's atoms differ by 0.05 e or more.", "A Bader charge is not an oxidation state: in a salt it's usually smaller, and in an alloy it also counts how the atoms share the space.", "Our own script averages the atoms' charges, and gives any maximum of the density on a bond between two like atoms of a non-metal or metalloid to those atoms.", "The remaining notes are on the crystal's structure and ground state.", "The gap of a halide in r²SCAN+rVV10 is typically 25 to 35% too narrow, by our tests."], "values": {"mean_charges_e": {"Cs": 0.87, "Sc": 1.91, "Ge": 1.01, "Br": -0.6}, "charges_of_unlike_sites_e": {"Br1": -0.54, "Br2": -0.62}, "mean_basin_volumes_Å3": {"Cs": 39.0, "Sc": 10.3, "Ge": 20.6, "Br": 36.9}}, "structure": {"cell": {"a": 7.034, "c": 9.008}, "sites": [["Cs", "1a", 0, 0, 0], ["Sc", "1b", 0, 0, 0.5], ["Ge", "2d", "1/3", "2/3", 0.3317], ["Br", "2d", "1/3", "2/3", 0.0628], ["Br", "6g", 0.0648, 0.3343, 0.669]], "relaxed_in": "r²SCAN+rVV10", "starting_structure": "a calculated one from the Alexandria database"}, "ground_state": {"method": "r²SCAN+rVV10", "program": "our DFT code", "energy_above_hull_meV_per_atom": 34, "magnetic_order": "none"}, "run_times": {"this_property": ["Our DFT code, r²SCAN+rVV10 single point with Bader charges (12 atoms, 108 k-points): 43 s on 4 vCPUs (Intel Xeon)."]}}